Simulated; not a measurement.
{"formula": "TaVGa", "space_group": "Imma", "property": "relaxed structure and formation energy", "method": {"name": "r²SCAN", "program": "dft", "known_error": "On magnetic metals in our tests, it missed measured formation enthalpies by 0.08 eV per atom and volumes by 2% on average. Its competing phases and elements may have used any of our builds. Put on one zero, their energies agreed within 0.13 meV per atom in nine of ten, but about one magnetic run in fifty ended in another state."}, "notes": ["A learned potential took the relaxation's first steps, and DFT finished it. No distortion of lower symmetry was looked for, except any that an order of spins or orbitals brings, so the crystal may be unstable against one.", "The values with spin–orbit coupling rest on a further run, with no atom moved and the spins started along c. All the others leave it out.", "The hull is built from a list of measured and predicted phases of these elements, in the same method. Most of those were relaxed by a learned potential and then loosely by DFT, which in a few left the potential's cell as it was.", "In our tests the cohesive energies of 22 transition metals missed by 0.4 eV per atom on average, and a compound carries its elements' errors in proportion.", "The states at the Fermi level are averaged over about 0.1 eV.", "The formation energy is relative to bcc Ta, bcc V and α-Ga.", "Our list of phases has no other structure of this formula, so none was compared."], "caution": "Some of these results are doubtful; see the notes after them.", "structure": {"cell": {"a": 4.952, "b": 5.07, "c": 7.244}, "sites": [["Ta", "4e", 0, 0.25, 0.6239], ["V", "4c", 0.25, 0.25, 0.25], ["Ga", "4a", 0, 0, 0]], "relaxed_in": "r²SCAN", "before_relaxation": {"source": "a calculated one from the Alexandria database", "space_group": "Imma", "cell": {"a": 4.969, "b": 5.092, "c": 7.287}, "sites": [["Ta", "4e", 0, 0.25, 0.6245], ["V", "4c", 0.25, 0.25, 0.25], ["Ga", "4a", 0, 0, 0]]}}, "values": {"formation_energy_eV_per_atom": -0.281, "energy_above_hull_meV_per_atom": 45, "cohesive_energy_eV_per_atom": 5.44, "band_gap_eV": 0.0, "states_at_fermi_level_per_eV_per_atom": 0.6, "unenhanced_sommerfeld_coefficient_mJ_per_K2_per_mol_of_atoms": 1.42, "density_g_per_cm3": 11.02, "volume_Å3_per_atom": 15.15, "magnetic_order": "antiferromagnetic", "kind_of_order_is_decided_in_this_method": true, "net_moment_μB_per_formula_unit": 0.0, "formation_energy_with_spin_orbit_eV_per_atom": -0.284, "band_gap_with_spin_orbit_eV": 0.0, "states_at_fermi_level_with_spin_orbit_per_eV_per_atom": 0.61, "dimensions_of_bonding": 3, "is_polar": false, "nearest_neighbours_Å": {"V–V": 2.48, "V–Ga": 2.53, "Ta–Ga": 2.92}, "neighbours": {"Ta": "6 Ga (4 at 2.92 and 2 at 3.00 Å), 6 V (4 at 2.97 and 2 at 2.98 Å) and 4 Ta (2 at 3.08 and 2 at 3.11 Å)", "V": "2 V at 2.48 Å, 4 Ga at 2.53 Å and 6 Ta (4 at 2.97 and 2 at 2.98 Å) [icosahedron]", "Ga": "4 V at 2.53 Å, 2 Ga at 2.53 Å and 6 Ta (4 at 2.92 and 2 at 3.00 Å) [icosahedron]"}, "lowest_mixture_of_other_formulas": [{"formula": "Ta3Ga2", "space_group": "P4/mbm", "share_of_atoms": 0.556, "formation_energy_eV_per_atom": -0.364, "structure_is_from": "the Materials Project"}, {"formula": "V3Ga", "space_group": "Fm-3m", "share_of_atoms": 0.444, "formation_energy_eV_per_atom": -0.278, "structure_is_from": "our own calculations"}], "energy_above_that_mixture_meV_per_atom": 45}, "notes_on_the_results": {"notes": ["The relaxed crystal is itself among the listed phases, one from Alexandria.", "Only some starts reach its moments, and DFT often gives such a metal moments that the real one lacks, so this one's may not be real."]}, "run_times": {"relaxation_and_ground_state": ["The learned potential PET-OMat, first guess at the structure, which DFT may not use (6 atoms): 7 s on 4 vCPUs (AMD EPYC).", "r²SCAN single point, 12 runs: from 8 s (6 atoms, 7×7×7 k-mesh, light settings) to 41 s (6 atoms, 7×7×7 k-mesh, spin-polarised, light settings) on 4 vCPUs (Intel Xeon), summing to 4.0 min.", "r²SCAN single point, 5 runs (12 atoms, spin-polarised): from 16 s (192 k-points, light settings) to 46 s (500 k-points) on 16 vCPUs (Intel Xeon), summing to 2.5 min.", "r²SCAN relaxation, 2 runs (6 atoms, 432 k-points): 22 s (7 steps) and 27 s (6 steps) on 4 vCPUs (Intel Xeon).", "r²SCAN relaxation, 2 runs (12 atoms, spin-polarised): 23 s (500 k-points, 5 steps) and 43 s (240 k-points, 6 steps) on 16 vCPUs.", "r²SCAN single point with band energies (12 atoms, 500 k-points, bands at 356 k-points, spin-polarised): 24 s on 16 vCPUs (AMD EPYC).", "r²SCAN single point with density of states (12 atoms, 108 k-points, 864-point k-mesh for the density of states, spin-polarised): 24 s on 16 vCPUs (Intel Xeon).", "r²SCAN+SOC single point with density of states (12 atoms, 108 k-points, 864-point k-mesh for the density of states): 1.7 min on 16 vCPUs (Intel Xeon).", "Together these used 1.9 vCPU-hours."]}}